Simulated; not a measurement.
{"material": "amorphous SiO₂/largely crystalline HfO₂ with an oxide layer of 50% Pb and 50% Ti", "family": "dipole layers between amorphous silica and largely crystalline hafnia", "design": {"dopant": "Ti", "codopant": "Pb", "share": 50}, "added_cations_1e14_per_cm2": {"Pb": 3.63, "Ti": 3.63}, "method": "Learned potentials made this structure. NEP89 quenched the two films, and PET-MAD relaxed them, and then, with every mass set to 25 u, melted the middle of the stack at 5000 K, held it at 3200 K for 4.5 ps, cooled it to 1400 K in 9 ps and then to 100 K, and relaxed it. r²SCAN at 500 eV (PAW, Γ point, dipole correction) then relaxed it for up to 12 steps, towards 0.12 eV/Å. Atoms tagged 0 stayed where the potentials put them, and those tagged 2 moved as one body. The undoped stacks' and crystalline oxides' values were calculated beforehand in the DFT code, with the same PAW files. A threshold shift is the vacuum step of a blank, which is the same stack with a layer of HfO₂, less this stack's.", "check_against_measurements": "This method missed its check: for six elements, differences between mean shifts were 0.32 V off, where 0.25 was allowed and predicting no change gives 0.44. That supports a large change's direction, and not its size. The other quantities are unchecked. No measured shift was compared for Pb. Measured with Ti alone, in other stacks: about +0.25 V for 1 nm of its oxide (Maeng et al., Applied Physics Letters 96, 082905, 2010).", "limits": "There is no silicon channel, gate metal or fixed charge, and the layer was put at the interface by hand. The potentials have no explicit long-range electrostatics. PET-MAD's energies favour large dipoles more than r²SCAN's do, so it probably exaggerates differences between layers. The slab's free faces can set its gap. The melt's height is fixed by an assumed volume for each oxide, which the added thickness mostly repeats.", "note": "This is one small glass. Its step scatters from glass to glass by 0.6 to 1.2 V, depending on the layer, so only the mean of many is a prediction. A state's shares are as the DFT code divides it among the atoms, and another division would give other shares.", "zero_of_the_shifts": "The blank only adds HfO₂ to HfO₂, which should shift nothing, yet its vacuum step lies 0.26 ± 0.05 V from that of the stack with no layer, for an unknown cause. So the zero of these shifts is unsure by about that much, and those from the blank were mostly more negative than the measured ones.", "threshold_shift_of_all_cells_V": {"mean": -0.456, "standard_error": 0.061, "cells": 127, "mean_from_the_stack_with_no_layer": -0.196}, "r2SCAN": {"vacuum_step_hafnia_less_silica_eV": -0.205, "slab_gap_eV": 3.588, "highest_filled_state_shares": {"O": 0.94, "Si": 0.0, "Hf": 0.02, "Pb": 0.02, "Ti": 0.02}, "lowest_empty_state_shares": {"O": 0.23, "Si": 0.0, "Hf": 0.03, "Pb": 0.1, "Ti": 0.64}, "threshold_shift_V": -1.455, "largest_force_left_eV_per_angstrom": 0.047, "dopants": {"Pb": {"effective_coordination_number": 3.59, "oxygen_bond_angstrom": 2.362, "share_of_its_oxygens_on_Si": 0.36, "share_of_its_oxygens_on_Hf": 0.55}, "Ti": {"effective_coordination_number": 4.04, "oxygen_bond_angstrom": 1.855, "share_of_its_oxygens_on_Si": 0.25, "share_of_its_oxygens_on_Hf": 0.62}}, "Si_O_Si_bridges": 44, "oxygens_on_one_Si": 7, "O_O_bonds": 0}, "structure_from_the_learned_potentials": {"cell_angstrom": [10.5, 10.5, 29.0], "elements": "O O O O O O Si O O O O Si O Si O O O O O O Si Si O O O Si O O Si Si O O Si O O O Si Si O O O Si O Si O Si O O O O O Si Si Si O O Si Si O Si O Si O Si O O O Si O O O Si O Hf Hf O O Hf O Hf Hf O O Hf O O Hf O O O O O Hf Hf Hf O O O O O O Hf O Hf O O O Hf O Hf O Hf Hf Hf O O Hf O O O O O O Hf O O O O O O O O Hf O O O Hf Hf O O Hf Hf O O O O O O O Pb Ti Ti Pb O O O Pb O O Ti Ti O O Pb", "tags": "01110010100100101010101110010100001011001011010001100111001001001101110112221122112222222111111122212222122211122111112121111222112112212122211111111111111111111111", "positions_angstrom": [[5.513, 0.102, 5.38], [9.618, 0.636, 9.634], [10.448, 6.522, 12.006], [6.219, 7.082, 10.148], [1.048, 9.253, 6.143], [4.401, 6.578, 8.268], [4.258, 3.979, 9.345], [0.268, 1.223, 5.339], [5.396, 1.008, 12.414], [9.171, 1.807, 7.325], [7.974, 6.078, 5.21], [4.174, 0.929, 13.53], [6.774, 4.021, 6.189], [9.333, 6.546, 7.952], [8.037, 0.534, 11.763], [2.059, 8.61, 8.457], [9.529, 8.899, 11.006], [5.366, 3.629, 8.27], [9.367, 6.669, 9.572], [2.837, 3.448, 8.83], [5.112, 7.712, 9.199], [8.251, 4.642, 5.989], [2.41, 5.959, 12.93], [7.99, 7.008, 11.935], [3.873, 2.318, 14.349], [6.03, 10.327, 8.394], [4.247, 4.987, 6.226], [6.242, 0.283, 9.922], [10.263, 1.562, 8.477], [2.47, 8.606, 9.993], [8.074, 7.434, 7.398], [4.642, 2.486, 5.971], [9.298, 1.867, 5.705], [9.106, 3.44, 5.267], [0.159, 0.57, 12.063], [2.879, 0.58, 5.879], [6.475, 0.129, 11.537], [1.476, 6.07, 11.645], [4.71, 0.629, 7.853], [7.489, 8.835, 5.284], [2.796, 0.479, 12.806], [4.408, 0.924, 6.263], [1.922, 7.267, 10.649], [1.719, 0.689, 11.64], [7.22, 0.104, 7.34], [2.649, 2.779, 15.384], [5.75, 8.758, 8.157], [9.016, 5.047, 7.378], [2.831, 7.26, 6.323], [2.003, 2.129, 10.951], [1.955, 9.984, 10.6], [1.318, 0.357, 6.259], [1.547, 7.996, 7.05], [1.592, 3.331, 9.953], [2.651, 2.195, 16.917], [1.417, 4.701, 10.753], [7.268, 7.373, 5.964], [4.265, 6.544, 6.646], [6.332, 9.087, 11.937], [5.257, 3.793, 6.658], [1.049, 0.831, 7.796], [6.448, 7.476, 11.725], [5.643, 7.14, 6.004], [7.098, 10.354, 5.728], [4.524, 4.492, 10.753], [4.078, 8.541, 10.118], [0.276, 7.023, 7.332], [9.444, 0.019, 11.127], [5.432, 6.826, 12.722], [0.262, 2.961, 9.131], [8.124, 0.929, 5.067], [9.34, 7.28, 11.092], [7.527, 4.633, 18.377], [0.459, 1.775, 23.503], [0.46, 7.03, 23.501], [5.712, 2.928, 23.924], [9.233, 1.919, 20.027], [5.805, 3.341, 18.463], [9.214, 8.18, 23.926], [9.211, 9.615, 22.397], [0.463, 0.588, 19.834], [9.198, 9.87, 20.263], [2.205, 8.178, 23.927], [7.459, 7.032, 23.506], [7.459, 0.526, 21.916], [3.959, 0.526, 21.914], [2.21, 4.364, 22.404], [5.71, 8.18, 23.933], [9.21, 5.738, 23.874], [5.704, 4.563, 20.18], [5.64, 1.88, 20.026], [2.322, 7.108, 19.606], [5.535, 8.356, 18.633], [2.041, 8.534, 17.925], [7.508, 0.759, 19.804], [0.409, 9.766, 18.292], [7.463, 3.252, 22.11], [3.96, 5.777, 21.919], [0.463, 5.769, 21.921], [9.191, 7.169, 19.941], [0.461, 3.243, 22.112], [3.959, 7.028, 23.505], [5.707, 0.488, 23.871], [2.209, 9.613, 22.396], [2.41, 1.854, 19.816], [0.46, 8.493, 22.103], [2.212, 5.736, 23.876], [5.711, 4.369, 22.4], [1.285, 2.041, 14.921], [4.031, 0.578, 19.729], [7.331, 7.447, 18.256], [5.709, 9.616, 22.402], [9.214, 4.366, 22.403], [7.463, 6.024, 19.837], [5.869, 8.996, 16.645], [9.258, 4.668, 20.27], [2.019, 3.289, 18.547], [5.822, 9.814, 20.123], [2.208, 2.925, 23.932], [4.487, 10.339, 14.673], [3.96, 3.251, 22.115], [0.421, 4.59, 18.252], [2.121, 4.618, 20.275], [3.919, 5.844, 19.808], [3.789, 4.276, 18.39], [9.209, 0.485, 23.87], [3.961, 8.5, 22.116], [0.459, 0.519, 21.918], [5.628, 7.07, 20.187], [7.452, 2.135, 18.254], [7.459, 5.778, 21.922], [9.764, 0.344, 15.947], [9.182, 8.541, 18.333], [9.21, 2.928, 23.929], [5.708, 5.738, 23.874], [6.806, 1.021, 15.593], [7.46, 1.782, 23.499], [0.464, 6.038, 19.796], [7.459, 8.5, 22.115], [2.208, 0.483, 23.868], [3.959, 1.778, 23.5], [9.181, 3.36, 18.562], [2.165, 9.924, 20.3], [0.423, 1.899, 18.153], [9.048, 2.876, 16.565], [2.233, 7.253, 16.345], [2.75, 4.382, 15.597], [0.345, 7.238, 18.115], [3.824, 9.457, 18.408], [3.171, 7.994, 14.37], [0.938, 0.888, 16.406], [5.376, 0.212, 16.292], [0.25, 6.203, 16.069], [4.918, 1.267, 17.733], [9.158, 7.941, 16.361], [2.011, 9.972, 16.339], [7.145, 7.246, 15.772], [5.513, 4.26, 16.586], [4.587, 6.445, 15.156], [4.148, 5.389, 16.521], [8.325, 1.229, 16.598], [4.454, 6.719, 17.953], [7.99, 10.266, 18.028], [4.485, 4.88, 13.14]]}, "structure_after_r2SCAN": {"cell_angstrom": [10.5, 10.5, 29.0], "elements": "O O O O O O Si O O O O Si O Si O O O O O O Si Si O O O Si O O Si Si O O Si O O O Si Si O O O Si O Si O Si O O O O O Si Si Si O O Si Si O Si O Si O Si O O O Si O O O Si O Hf Hf O O Hf O Hf Hf O O Hf O O Hf O O O O O Hf Hf Hf O O O O O O Hf O Hf O O O Hf O Hf O Hf Hf Hf O O Hf O O O O O O Hf O O O O O O O O Hf O O O Hf Hf O O Hf Hf O O O O O O O Pb Ti Ti Pb O O O Pb O O Ti Ti O O Pb", "tags": "01110010100100101010101110010100001011001011010001100111001001001101110112221122112222222111111122212222122211122111112121111222112112212122211111111111111111111111", "positions_angstrom": [[5.513, 0.102, 5.38], [9.648, 0.613, 9.631], [10.531, 6.494, 11.987], [6.237, 7.019, 10.128], [1.048, 9.253, 6.143], [4.401, 6.578, 8.268], [4.245, 4.029, 9.315], [0.268, 1.223, 5.339], [5.514, 0.888, 12.398], [9.171, 1.807, 7.325], [7.974, 6.078, 5.21], [4.309, 0.683, 13.494], [6.774, 4.021, 6.189], [9.333, 6.546, 7.952], [8.116, 0.44, 11.768], [2.059, 8.61, 8.457], [9.609, 8.852, 10.988], [5.366, 3.629, 8.27], [9.398, 6.64, 9.562], [2.837, 3.448, 8.83], [5.137, 7.697, 9.205], [8.251, 4.642, 5.989], [2.478, 5.841, 12.939], [8.055, 6.927, 11.903], [4.025, 2.054, 14.32], [6.03, 10.327, 8.394], [4.247, 4.987, 6.226], [6.307, 0.252, 9.913], [10.263, 1.562, 8.477], [2.496, 8.542, 9.989], [8.074, 7.434, 7.398], [4.642, 2.486, 5.971], [9.298, 1.867, 5.705], [9.106, 3.44, 5.267], [0.23, 0.538, 12.067], [2.879, 0.58, 5.879], [6.571, 0.02, 11.515], [1.55, 6.001, 11.654], [4.71, 0.629, 7.853], [7.489, 8.835, 5.284], [2.935, 0.3, 12.719], [4.408, 0.924, 6.263], [2.026, 7.156, 10.616], [1.794, 0.603, 11.637], [7.22, 0.104, 7.34], [2.776, 2.344, 15.367], [5.75, 8.758, 8.157], [9.016, 5.047, 7.378], [2.831, 7.26, 6.323], [2.081, 2.044, 10.93], [1.918, 9.895, 10.585], [1.318, 0.357, 6.259], [1.547, 7.996, 7.05], [1.62, 3.268, 9.975], [2.851, 1.676, 16.851], [1.435, 4.616, 10.797], [7.268, 7.373, 5.964], [4.265, 6.544, 6.646], [6.397, 8.976, 11.887], [5.257, 3.793, 6.658], [1.049, 0.831, 7.796], [6.501, 7.363, 11.716], [5.643, 7.14, 6.004], [7.098, 10.354, 5.728], [4.502, 4.644, 10.677], [4.106, 8.537, 10.114], [0.276, 7.023, 7.332], [9.528, -0.029, 11.123], [5.527, 6.678, 12.737], [0.275, 2.939, 9.156], [8.124, 0.929, 5.067], [9.408, 7.24, 11.088], [7.727, 3.941, 18.339], [0.66, 1.032, 23.474], [0.661, 6.287, 23.472], [5.913, 2.185, 23.895], [9.447, 1.209, 19.994], [6.009, 2.661, 18.411], [9.414, 7.436, 23.897], [9.411, 8.872, 22.368], [0.661, -0.114, 19.807], [9.387, 9.151, 20.234], [2.406, 7.434, 23.898], [7.66, 6.288, 23.477], [7.66, -0.218, 21.887], [4.16, -0.218, 21.885], [2.411, 3.621, 22.375], [5.911, 7.436, 23.904], [9.411, 4.994, 23.846], [5.912, 3.86, 20.148], [5.851, 1.179, 19.996], [2.517, 6.398, 19.604], [5.754, 7.684, 18.577], [2.218, 7.913, 18.049], [7.717, 0.056, 19.778], [0.563, 9.076, 18.279], [7.664, 2.509, 22.081], [4.161, 5.034, 21.89], [0.664, 5.025, 21.892], [9.363, 6.448, 19.936], [0.662, 2.499, 22.083], [4.16, 6.284, 23.476], [5.908, -0.256, 23.842], [2.41, 8.869, 22.367], [2.628, 1.128, 19.777], [0.66, 7.749, 22.074], [2.413, 4.992, 23.847], [5.912, 3.625, 22.371], [1.466, 1.539, 14.869], [4.262, -0.108, 19.718], [7.523, 6.754, 18.193], [5.91, 8.873, 22.373], [9.414, 3.623, 22.374], [7.642, 5.321, 19.81], [5.981, 8.392, 16.551], [9.452, 3.948, 20.245], [2.233, 2.616, 18.561], [6.049, 9.107, 20.091], [2.409, 2.181, 23.903], [4.63, 10.047, 14.584], [4.161, 2.507, 22.086], [0.627, 3.89, 18.244], [2.325, 3.907, 20.259], [4.131, 5.158, 19.794], [4.003, 3.609, 18.381], [9.41, -0.258, 23.841], [4.162, 7.756, 22.088], [0.66, -0.225, 21.889], [5.824, 6.389, 20.145], [7.662, 1.442, 18.23], [7.66, 5.035, 21.893], [10.024, -0.305, 15.881], [9.366, 7.836, 18.343], [9.411, 2.184, 23.9], [5.909, 4.994, 23.845], [7.047, 0.38, 15.56], [7.661, 1.038, 23.47], [0.648, 5.321, 19.783], [7.66, 7.756, 22.086], [2.409, -0.26, 23.839], [4.16, 1.034, 23.471], [9.38, 2.67, 18.542], [2.334, 9.168, 20.234], [0.652, 1.21, 18.13], [9.276, 2.187, 16.543], [2.399, 6.758, 16.384], [2.821, 3.939, 15.648], [0.534, 6.552, 18.135], [4.051, 8.786, 18.414], [3.364, 7.647, 14.538], [1.166, 0.336, 16.354], [5.563, -0.35, 16.226], [0.486, 5.616, 16.028], [5.108, 0.656, 17.686], [9.371, 7.322, 16.348], [2.277, 9.463, 16.415], [7.383, 6.73, 15.641], [5.686, 3.614, 16.544], [4.759, 5.888, 15.155], [4.361, 4.784, 16.51], [8.569, 0.537, 16.569], [4.64, 6.064, 17.936], [8.179, 9.568, 17.992], [4.566, 4.689, 13.071]]}, "run_times": ["melt and quench of 2 cells with the learned potential PET-MAD, 64 runs (164 atoms): 3,334 to 6,077 s each on 4 vCPUs (AMD EPYC).", "r²SCAN relaxation, 127 runs (164 atoms): 115 to 1,108 s each on 16 vCPUs (AMD EPYC, Intel Xeon).", "HSE06 single point, 4 runs (164 atoms): 477 to 693 s each on 16 vCPUs (AMD EPYC)."]}